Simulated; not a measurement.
{"formula": "Ti2Pd6Cu", "space_group": "Fmmm", "property": "Bader charges", "method": {"name": "r²SCAN, with Bader's analysis of the density", "program": "our DFT code", "known_error": "In our tests on over 100 crystals, our DFT code's and VASP's mean charges of an element differed by 0.01 e in the median, and by about 0.3 e at most, in perchlorates, where our DFT code's match a calculation with all the electrons."}, "notes": ["Sites are numbered by element in the order of the structure's list, and are given only where an element's atoms differ by 0.05 e or more.", "A Bader charge is not an oxidation state: in a salt it's usually smaller, and in an alloy it also counts how the atoms share the space.", "Our own script averages the atoms' charges, and gives any maximum of the density on a bond between two like atoms of a non-metal or metalloid to those atoms.", "Electrons between the atoms, as in an electride, count as an atom's unless the density has a maximum there."], "values": {"mean_charges_e": {"Ti": 1.56, "Pd": -0.52, "Cu": -0.03}, "charges_of_unlike_sites_e": {"Pd1": -0.45, "Pd2": -0.55}, "mean_basin_volumes_Å3": {"Ti": 9.1, "Pd": 17.1, "Cu": 11.8}}, "structure": {"cell": {"a": 4.099, "b": 10.704, "c": 12.073}, "sites": [["Ti", "8i", 0, 0, 0.3488], ["Pd", "8h", 0, 0.3372, 0], ["Pd", "16m", 0, 0.1509, 0.1705], ["Cu", "4a", 0, 0, 0]], "relaxed_in": "r²SCAN", "starting_structure": "a calculated one from the Alexandria database"}, "ground_state": {"method": "r²SCAN", "program": "our DFT code", "energy_above_hull_meV_per_atom": 80, "magnetic_order": "none"}, "run_times": {"this_property": ["Our DFT code, r²SCAN single point with Bader charges (9 atoms, 648 k-points): 40 s on 4 vCPUs (AMD EPYC)."]}}